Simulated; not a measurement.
{"formula": "Zr4Sn2CN", "space_group": "P-3m1", "property": "electric field gradients and quadrupole couplings", "method": {"name": "r²SCAN", "program": "dft", "known_error": "In our tests on 74 crystals, 83 quadrupole couplings of various elements lay typically 10% from the measured ones, and within 25% four times in five, though small ones can be far off."}, "notes": ["The gradients are for atoms at rest. Vzz is the tensor's principal value of largest size. A coupling is the size of eQVzz/h, for the isotope's tabulated quadrupole moment Q (Stone, IAEA, INDC(NDS)-0833, 2021). A site's number counts its element's sites in the structure's order.", "Spin–orbit coupling is left out, which can move the gradients at and beside Sn. In our tests it moved some heavy elements' by next to nothing, and Bi's in Bi₂Se₃ by over half.", "At Zr1, Zr2, Sn and C, a coarser mesh of k-points may change the gradient by up to a quarter, or by 0.04 × 10²¹ V/m² where it is small."], "caution": "Some of these results are doubtful; see the notes after them.", "structure": {"cell": {"a": 3.341, "c": 14.631}, "sites": [["Zr", "2d", "1/3", "2/3", 0.086], ["Zr", "2d", "1/3", "2/3", 0.4151], ["Sn", "2d", "1/3", "2/3", 0.7487], ["C", "1a", 0, 0, 0], ["N", "1b", 0, 0, 0.5]], "relaxed_in": "r²SCAN", "starting_structure": "a calculated one from the Open Quantum Materials Database"}, "values": {"sites": {"Zr1": {"Vzz_1e21_V_per_m2": 3.69, "asymmetry": 0.0, "isotope": "91Zr", "quadrupole_coupling_size_MHz": 15.7, "highest_NQR_line_MHz": 4.71}, "Zr2": {"Vzz_1e21_V_per_m2": 1.96, "asymmetry": 0.0, "isotope": "91Zr", "quadrupole_coupling_size_MHz": 8.36, "highest_NQR_line_MHz": 2.51}, "Sn": {"Vzz_1e21_V_per_m2": -28.9, "asymmetry": 0.0}, "C": {"Vzz_1e21_V_per_m2": 0.18, "asymmetry": 0.0}, "N": {"Vzz_1e21_V_per_m2": -0.14, "asymmetry": 0.0, "Vzz_axis": "along c", "isotope": "14N", "quadrupole_coupling_size_MHz": 0.069, "highest_NQR_line_MHz": 0.052}}}, "ground_state": {"method": "r²SCAN", "program": "dft", "energy_above_hull_meV_per_atom": 28, "magnetic_order": "none"}, "notes_on_the_results": {"notes": ["At N, a coarser mesh of k-points changes the gradient by 17%.", "By Löwdin's projections, N's p orbital along the axis of Vzz holds 1.40 electrons, and the two across it 1.38 each on average. These counts move charge from anions to cations, so they compare only between sites with like neighbours, and to about 0.03 electron. In our tests an imbalance of under 0.2 electron followed the gradient poorly."]}, "run_times": {"this_property": ["r²SCAN single point with electric field gradients, 2 runs (8 atoms): 9 s (1,805 k-points) and 19 s (3,042 k-points) on 16 vCPUs (AMD EPYC).", "r²SCAN single point (8 atoms, 900 k-points): 19 s on 4 vCPUs (AMD EPYC).", "Together these used 8.7 vCPU-minutes."]}}